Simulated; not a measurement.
{"formula": "(NH4)2S5", "space_group": "P2_1/c", "property": "refractive index and optical absorption", "method": {"name": "r²SCAN+rVV10 by independent particles, moved to HSE06's gap, without excitons, local fields, phonons or spin–orbit coupling", "program": "dft", "known_error": "In our tests on three crystals of molecules or rare-gas atoms the refractive index was 6 to 9% too high, partly because their relaxed cells are denser than the measured ones."}, "notes": ["Local fields, which are strong in a molecule or a molecular ion, would lower the index most along its bonds, and can halve the birefringence.", "The onsets rest on HSE06's gap, which is too narrow in such crystals, and leave out excitons, which lower a real edge and so take back much of that error, or reverse it. In our two tests, that gap lay 0.3 and 0.4 eV above the measured edge of absorption.", "Coordinates of k are in the reciprocal axes of the conventional cell.", "The remaining notes are on the crystal's structure and ground state.", "In a crystal of molecules, the gap in r²SCAN+rVV10 was typically 35 to 45% narrower than by G₀W₀ in our tests."], "structure": {"cell": {"a": 5.317, "b": 16.006, "c": 9.31, "beta": 105.01}, "sites": [["N", "4e", 0.1462, 0.026, 0.2162], ["N", "4e", 0.2444, 0.1664, 0.5914], ["H", "4e", 0.022, 0.045, 0.2788], ["H", "4e", 0.0812, 0.5315, 0.6712], ["H", "4e", 0.0864, 0.1289, 0.5376], ["H", "4e", 0.1396, 0.0686, 0.131], ["H", "4e", 0.2259, 0.2252, 0.5429], ["H", "4e", 0.2397, 0.1706, 0.7021], ["H", "4e", 0.3351, 0.023, 0.2834], ["H", "4e", 0.4144, 0.1394, 0.5825], ["S", "4e", 0.1755, 0.1459, 0.9291], ["S", "4e", 0.2451, 0.6977, 0.3526], ["S", "4e", 0.2736, 0.5683, 0.073], ["S", "4e", 0.3898, 0.6825, 0.1702], ["S", "4e", 0.4377, 0.6113, 0.5098]], "relaxed_in": "r²SCAN+rVV10", "starting_structure": "a measured one from the Crystallography Open Database"}, "values": {"refractive_index_at_long_wavelengths": 2.07, "electronic_permittivity": 4.29, "refractive_index_at_589_nm": 2.17, "refractive_index_at_589_nm_by_polarisation": {"along b": 2.06, "at 16° from a": 2.14, "at 31° from c": 2.31}, "birefringence_at_long_wavelengths": 0.186, "birefringence_at_589_nm": 0.243, "abbe_number": 13, "onset_of_direct_absorption_at_1_per_μm_eV": 3.29, "onset_above_band_gap_eV": 0.13, "onset_of_direct_absorption_at_10_per_μm_eV": 3.45, "direct_absorption_at_589_nm_per_μm": 0, "efficiency_of_an_ideal_solar_cell_0.5_μm_thick_by_direct_absorption_percent": 2.3}, "ground_state": {"method": "r²SCAN+rVV10", "program": "dft", "energy_above_hull_meV_per_atom": 0, "magnetic_order": "none"}, "notes_on_the_results": {"notes": ["Every transition is moved up by 0.82 eV, which makes the least direct gap 3.17 eV, as in HSE06. That is also its band gap, to within 0.02 eV.", "The transition across r²SCAN+rVV10's least direct gap, at a point near k = (0.48, 0, −0.27), is weak: its Kane energy 2|p|²/m is 0.01 eV, as a mean over polarisations. The first transition at that point whose mean Kane energy is 1 eV or more lies 0.51 eV higher.", "The polarisations' onsets lie close together: their spread, from where one reaches 1 per μm to where all do, is 0.03 eV.", "Up to 10 eV, the mean ε₂, smoothed by 0.1 eV, has peaks of 3.9 at 4.1 eV, 3.5 at 5.3 eV, 3.4 at 6.5 eV and 6.9 at 9.4 eV.", "Sunlight (AM1.5G) offers 1.2 mA/cm² above the band gap of 3.16 eV, of which a film 500 nm thick on a mirror, with no reflection at its front, absorbs 0.9. With only the radiative loss of a perfect absorber with that gap, a film's efficiency would be 2.3%."]}, "run_times": {"this_property": ["HSE06 single point with band energies (60 atoms, 12 k-points, bands at 5 k-points): 20 s on 32 vCPUs (AMD EPYC).", "r²SCAN+rVV10 single point with independent-particle optics (60 atoms, 24 k-points, 12-point k-mesh for the optics, 264 bands, k·p interpolation between the k-points): 41 s on 16 vCPUs (AMD EPYC).", "r²SCAN+rVV10 single point with independent-particle optics (60 atoms, 24 k-points, 1 k-point for the optics, 83 empty bands): 71 s on 16 vCPUs (Intel Xeon).", "Together these used 41 vCPU-minutes."]}}